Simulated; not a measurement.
{"formula": "NbAs", "space_group": "I4_1md", "property": "Seebeck coefficient against doping and temperature", "of": {"carriers": "holes"}, "method": {"name": "Boltzmann equation at a constant relaxation time, on r²SCAN's bands with spin–orbit coupling", "program": "Our DFT code and BoltzTraP2 26.3.1", "known_error": "In our tests on six undoped semimetals at 300 K, it had the wrong sign in four, and missed the measured coefficients by 9 to 177 μV/K. Our only test on a doped crystal whose bands overlap by over 0.1 eV in r²SCAN was Cu₃SbSe₄, which is really a semiconductor, and there it missed measured coefficients by up to 340 μV/K."}, "notes": ["BoltzTraP2 interpolated the bands from 697 k-points that symmetry leaves distinct, and misses further points near the edges by about 3 meV.", "Each mass is that of one parabolic band with as many holes and the same conductivity or Seebeck coefficient. Those are of the holes alone, and count the undoped crystal's own among them.", "The values without an axis are for grains of all orientations side by side.", "While one sign of carrier conducts, the coefficient depends on how the relaxation time changes with energy, and not on its length. The second set of values has scattering in proportion to the density of states, which in doped crystals missed measurements by more, nearly always falling short, and sometimes had the wrong sign. Among undoped semimetals it had the measured sign in CoSi, NbP, NbAs and TaAs, but on r²SCAN's bands not in Fe₂VAl.", "Doping only moves the Fermi level in the static crystal's bands, which is crude at 10²¹ per cm³. Phonon drag and polarons are left out, and whether the crystal can be so doped or so heated isn't calculated."], "caution": "Some of these results are doubtful; see the notes after them.", "structure": {"cell": {"a": 3.458, "c": 11.763}, "sites": [["Nb", "4a", 0, 0, 0], ["As", "4a", 0, 0, 0.4178]], "relaxed_in": "r²SCAN", "starting_structure": "a measured one from the Crystallography Open Database"}, "values": {"net_doping_per_cm3": [1e+18, 1e+19, 1e+20, 1e+21], "seebeck_coefficient_microvolt_per_K": {"300 K": [-14, -4, 67, 32], "600 K": [-8, -5, 28, 59], "900 K": [-9, -8, 7, 64]}, "seebeck_coefficient_with_scattering_by_density_of_states_microvolt_per_K": {"300 K": [22, 22, 20, 5], "600 K": [20, 20, 20, 7], "900 K": [19, 19, 19, 9]}, "seebeck_coefficient_by_axis_microvolt_per_K": {"a": {"300 K": [-16, -6, 65, 33], "600 K": [-8, -5, 28, 59], "900 K": [-7, -5, 9, 64]}, "c": {"300 K": [1, 14, 84, 28], "600 K": [-9, -5, 30, 59], "900 K": [-27, -26, -8, 66]}}, "conductivity_over_relaxation_time_1e18_per_ohm_m_s": {"300 K": [19, 18, 23, 88], "600 K": [35, 35, 36, 81], "900 K": [53, 53, 53, 77]}, "conductivity_over_relaxation_time_by_axis_1e18_per_ohm_m_s": {"a": {"300 K": [25, 24, 30, 120], "600 K": [46, 46, 47, 110], "900 K": [68, 68, 68, 99]}, "c": {"300 K": [6.4, 6.4, 9.1, 35], "600 K": [14, 14, 14, 32], "900 K": [22, 22, 22, 31]}}, "undoped_seebeck_coefficient_microvolt_per_K": {"300 K": -15, "600 K": -9, "900 K": -10}, "undoped_seebeck_coefficient_with_scattering_by_density_of_states_microvolt_per_K": {"300 K": 21, "600 K": 20, "900 K": 19}, "undoped_seebeck_coefficient_by_axis_microvolt_per_K": {"a": {"300 K": -17, "600 K": -8, "900 K": -7}, "c": {"300 K": 0, "600 K": -10, "900 K": -28}}, "undoped_conductivity_over_relaxation_time_1e18_per_ohm_m_s": {"300 K": 19, "600 K": 35, "900 K": 53}, "undoped_conductivity_over_relaxation_time_by_axis_1e18_per_ohm_m_s": {"a": {"300 K": 25, "600 K": 46, "900 K": 68}, "c": {"300 K": 6.4, "600 K": 14, "900 K": 22}}, "undoped_carriers_of_each_sign_per_cm3": {"300 K": 4.4e+19, "600 K": 1.4e+20, "900 K": 3e+20}, "fermi_level_below_the_valence_band_top_eV": {"300 K": [0.09, 0.09, 0.13, 0.29], "600 K": [0.1, 0.11, 0.13, 0.28], "900 K": [0.11, 0.12, 0.13, 0.26]}, "conductivity_mass_in_electron_masses": {"300 K": [0.12, 0.12, 0.15, 0.32], "600 K": [0.2, 0.2, 0.21, 0.35], "900 K": [0.29, 0.29, 0.3, 0.41]}, "seebeck_mass_in_electron_masses": {"300 K": [0.74, 0.75, 0.91, 1.1], "600 K": [1.0, 1.0, 1.1, 1.1], "900 K": [1.1, 1.1, 1.1, 1.1]}, "highest_power_factor_over_relaxation_time_1e10_W_per_m_K2_s": {"300 K": 20, "600 K": 33, "900 K": 31}, "doping_at_that_power_factor_per_cm3": {"300 K": 3e+20, "600 K": 6e+20, "900 K": 1e+21}, "seebeck_coefficient_at_that_power_factor_microvolt_per_K": {"300 K": 70, "600 K": 72, "900 K": 64}, "overlap_of_these_bands_eV": 0.12}, "ground_state": {"method": "r²SCAN", "program": "our DFT code", "energy_above_hull_meV_per_atom": 0, "magnetic_order": "none"}, "notes_on_the_results": {"notes": ["The undoped crystal's own electrons and holes change the coefficient by 10 μV/K or more up to 10²⁰ per cm³ at 300 K, up to 10²⁰ at 600 K and up to 10²¹ at 900 K, and the second set's often at heavier doping and lower temperature too. Those values, of which some even have their sign reversed, hang on the overlap, and on giving electrons and holes the same relaxation time. r²SCAN can close a real gap. HSE06 gives these bands no gap.", "The bands have an overlap of 0.12 eV, against an overlap of 0.11 eV without spin–orbit coupling. A narrow gap or an overlap can change much with the method, and these results with it.", "Within 0.3 eV of their top, the valence bands have maxima at a point near k = (0.22, 0, 1) (4 valleys, with one spin), at a point near k = (0.22, 0, 1) (4 valleys, with one spin, 0.07 eV lower), at a point near k = (0.44, 0, 0.66) (8 valleys, with one spin, 0.08 eV lower) and at a point near k = (0.44, 0, 0.66) (8 valleys, with one spin, 0.17 eV lower). Here k is in the reciprocal axes of the conventional cell. Valleys with a barrier of under 15 meV between them count as one. Where the coupling parts the spins, a valley that is named for a point may lie beside it.", "If the real crystal has a gap, even HSE06 may leave it too narrow or closed, since the structure was relaxed without one, which can move the bonds that set it.", "The undoped values hang on the overlap, and the coefficient above all on the assumption that electrons and holes have the same relaxation time. At 300, 600 and 900 K the two sets disagree even in its sign, so the bands alone don't settle it.", "The highest power factor is sought among the dopings of 10¹⁷ to 10²¹ per cm³ that give the coefficient the carriers' own sign, and leave the Fermi level within 0.5 eV of the overlap. At 900 K it is still rising at one of those limits. At 300, 600 and 900 K its coefficient is under 100 μV/K in size, so the carriers' own conduction of heat would leave a poor thermoelectric.", "The remaining notes are on the crystal's structure and ground state.", "Only estimates put some other structures of this formula higher, so one may still be lower. They rest partly on a stored DFT result in ABINIT's r²SCAN, shifted by a fit to the scale of our DFT code's r²SCAN, and partly on a structure that a learned potential relaxed, and DFT didn't.", "The ground state's bands, in r²SCAN, touch or overlap only slightly, and that functional can close a real gap."]}, "run_times": {"this_property": ["Our DFT code, r²SCAN+SOC single point with band energies, 4 runs (4 atoms, 800 k-points): from 21 s (bands at 60 k-points) to 27 s (bands at 256 k-points) on 16 vCPUs, summing to 98 s.", "BoltzTraP2, band interpolation and Boltzmann transport (4 atoms, 8 bands, 697 irreducible k-points): 44 s on 4 vCPUs (AMD EPYC).", "BoltzTraP2, band interpolation and search for valleys (4 atoms, 8 bands, 697 irreducible k-points): 43 s on 4 vCPUs (AMD EPYC).", "Together these used 32 vCPU-minutes."]}}